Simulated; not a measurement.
{"formula": "C18H4F10N2O", "space_group": "P1", "property": "orbital make-up of the electronic states", "method": {"name": "r²SCAN+rVV10, with Löwdin's projections of the states", "program": "our DFT code", "known_error": "In our tests on 61 crystals, our DFT code and VASP agreed within 0.05 eV on a centre and 1 point on a share nine times in ten, but another choice of orbitals often changes a share by 10 to 60% of itself, and typically moves a centre by 0.1 eV, or by 0.3 for an early metal's d and 0.7 for a metal's p."}, "notes": ["Our DFT code projects the states on free atoms' orbitals, made orthogonal by Löwdin's method, and our own script averages over energy, so counts and shares are approximate.", "A shell's centre is the mean energy of the middle 80% of its filled states, over all its element's atoms, and its marks are the means around their 10% and 90% points. Its count includes its share of the bonds, so a formally empty shell has one too.", "Energies are from the valence-band top, and states are counted down to −12 eV. A shell may have gaps between its marks, so its centre is a mean and needn't be a level. Weight in a distant band can pull a mark far out, and the centre too.", "The shares of the highest filled and the lowest empty state are means over any states that are degenerate with them. Those within 0.3 eV can differ, since a flatter band nearby can outweigh that state.", "The rest of the states lies in shells that aren't named, such as most elements' outer s, or in no orbital, as between the atoms."], "caution": "Some of these results are doubtful; see the notes after them.", "structure": {"cell": {"a": 4.608, "b": 6.406, "c": 13.433, "alpha": 76.92, "beta": 87.41, "gamma": 85.91}, "sites": [["C", "1a", 0, 0, 0], ["C", "1a", -0.0028, 0.4945, 0.7514], ["C", "1a", 0.0604, 0.7882, 0.9963], ["C", "1a", 0.0936, 0.2525, 0.2739], ["C", "1a", 0.1109, 0.6593, 0.6778], ["C", "1a", 0.1346, 0.5255, 0.3655], ["C", "1a", 0.2278, 0.4372, 0.2818], ["C", "1a", 0.2689, 0.6892, 0.9368], ["C", "1a", 0.4951, 0.7077, 0.1856], ["C", "1a", 0.6365, 0.7476, 0.8067], ["C", "1a", 0.7115, 0.7911, 0.1115], ["C", "1a", 0.7573, 0.9098, 0.7303], ["C", "1a", 0.7757, 0.0023, 0.0736], ["C", "1a", 0.7631, 0.5386, 0.8133], ["C", "1a", 0.7915, 0.2546, 0.4231], ["C", "1a", 0.879, 0.1623, 0.342], ["C", "1a", 0.9213, 0.4362, 0.4349], ["C", "1a", 0.9903, 0.8675, 0.6677], ["H", "1a", 0.111, 0.1321, 0.9539], ["H", "1a", 0.2869, 0.5141, 0.9544], ["H", "1a", 0.3703, 0.8301, 0.2168], ["H", "1a", 0.6715, 0.1392, 0.0982], ["O", "1a", 0.8849, 0.6591, 0.0642], ["N", "1a", 0.42, 0.8143, 0.868], ["N", "1a", 0.4444, 0.5066, 0.2096], ["F", "1a", 0.1033, 0.0256, 0.5984], ["F", "1a", 0.1194, 0.2964, 0.7636], ["F", "1a", 0.1686, 0.1634, 0.195], ["F", "1a", 0.2627, 0.6935, 0.384], ["F", "1a", 0.3352, 0.6182, 0.6184], ["F", "1a", 0.5853, 0.1698, 0.4892], ["F", "1a", 0.6463, 0.1103, 0.7175], ["F", "1a", 0.6627, 0.3745, 0.8835], ["F", "1a", 0.7493, -0.0082, 0.3282], ["F", "1a", 0.8423, 0.5219, 0.5142]], "relaxed_in": "r²SCAN+rVV10", "starting_structure": "a measured one from the Crystallography Open Database"}, "values": {"filled_shells": {"C 2p": {"electrons_per_atom": 2.4, "centre_eV": -5.98, "lower_mark_eV": -10.4, "upper_mark_eV": -1.0}, "H 1s": {"electrons_per_atom": 0.7, "centre_eV": -6.78, "lower_mark_eV": -10.2, "upper_mark_eV": -2.6}, "O 2p": {"electrons_per_atom": 4.1, "centre_eV": -5.95, "lower_mark_eV": -10.0, "upper_mark_eV": -2.7}, "N 2p": {"electrons_per_atom": 3.4, "centre_eV": -3.72, "lower_mark_eV": -8.3, "upper_mark_eV": -0.8}, "F 2p": {"electrons_per_atom": 5.2, "centre_eV": -6.65, "lower_mark_eV": -9.8, "upper_mark_eV": -3.9}}, "shares_within_0.3_eV_of_the_valence_band_top_percent": {"C 2p": 70, "N 2p": 20, "F 2p": 8, "the rest": 1}, "shares_within_0.3_eV_of_the_conduction_band_bottom_percent": {"C 2p": 64, "N 2p": 24, "O 2p": 6, "F 2p": 3, "the rest": 3}, "shares_of_the_highest_filled_state_percent": {"C 2p": 71, "N 2p": 20, "F 2p": 7, "the rest": 1}, "shares_of_the_lowest_empty_state_percent": {"C 2p": 64, "N 2p": 24, "O 2p": 6, "F 2p": 3, "the rest": 3}}, "ground_state": {"method": "r²SCAN+rVV10", "program": "our DFT code", "energy_above_hull_meV_per_atom": 379, "magnetic_order": "none"}, "notes_on_the_results": {"notes": ["What a shell has below the lowest energy that is counted, as in the 2s bands of N, O and F, is left out, so its count can be short. That limit may run through a band here, so the marks and centres of C 2p and H 1s may depend on it.", "The remaining notes are on the crystal's structure and ground state.", "Its volume ends 8% smaller than in the measured structure from which it began. The calculation leaves out thermal and zero-point expansion.", "In our tests on crystals of molecules, so narrow a gap in r²SCAN+rVV10 was typically 25 to 40% narrower than HSE06's, which may itself be too narrow."]}, "run_times": {"this_property": ["Our DFT code, r²SCAN+rVV10 single point with density of states (35 atoms, 72 k-points, 540-point k-mesh for the density of states): 4.3 min on 16 vCPUs (Intel Xeon)."]}}